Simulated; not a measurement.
{"formula": "ZnSeO4", "space_group": "Pmn2_1", "property": "effective masses", "method": {"name": "r²SCAN without spin–orbit coupling or phonons, as the bare bands' conductivity masses, averaged over each edge's carriers at 300 K", "program": "The DFT code and BoltzTraP2 26.3.1", "known_error": "We have no test on bands as narrow as its holes', whose masses depend strongly on the functional, and whose real carriers often hop as small polarons, while in our tests the electrons' masses of 12 semiconductors were 8% off HSE06's."}, "notes": ["A carrier's mass is the harmonic mean over directions.", "The distance to the next band is the least at one k-point, among the states within 0.1 eV of the edge.", "Coordinates of k are in the reciprocal axes of the conventional cell.", "The remaining notes are on the crystal's structure and ground state.", "The gap in r²SCAN is typically 20 to 30% too narrow, by our tests."], "caution": "The crystal's structure or ground state is in some doubt; see the notes after the results.", "values": {"electron_mass_mₑ": 0.38, "electron_masses_by_direction_mₑ": {"along c": 0.36, "along b": 0.37, "along a": 0.4}, "electron_density_of_states_mass_mₑ": 0.37, "effective_density_of_conduction_states_at_300_K_per_cm3": 5.6e+18, "conduction_bottom_at": "Γ", "distance_to_the_next_conduction_band_eV": 2.22, "hole_mass_mₑ": 3.6, "hole_masses_by_direction_mₑ": {"along a": 2.3, "along c": 4.9, "along b": 5.2}, "hole_density_of_states_mass_mₑ": 7.0, "effective_density_of_valence_states_at_300_K_per_cm3": 4.6e+20, "valence_top_at": "zone-boundary point k = (0, 0.5, 0)", "distance_to_the_next_valence_band_eV": 0.0}, "structure": {"cell": {"a": 5.964, "b": 4.912, "c": 4.795}, "sites": [["Zn", "2a", 0, 0.0685, 0], ["Se", "2a", 0, 0.6556, 0.4393], ["O", "2a", 0, 0.3417, 0.3346], ["O", "2a", 0, 0.6885, 0.7775], ["O", "4b", 0.2145, 0.8268, 0.2977]], "relaxed_in": "r²SCAN", "starting_structure": "a calculated one from the Open Quantum Materials Database"}, "ground_state": {"method": "r²SCAN", "program": "dft", "energy_above_hull_meV_per_atom": 39, "magnetic_order": "none"}, "notes_on_the_results": {"notes": ["The remaining notes are on the crystal's structure and ground state.", "The crystal lies 39 meV per atom above another structure of this formula, one from the Materials Project in space group Pnma."]}, "run_times": {"this_property": ["r²SCAN single point with band energies (12 atoms, 72 k-points, bands at 75 k-points): 9 s on 4 vCPUs (AMD EPYC).", "r²SCAN single point with band energies, 5 runs (12 atoms, 72 k-points): from 6 s (bands at 256 k-points) to 22 s (bands at 320 k-points) on 16 vCPUs, summing to 63 s.", "BoltzTraP2, band interpolation and Boltzmann transport (12 atoms, 6 bands, 726 irreducible k-points): 31 s on 4 vCPUs (Intel Xeon).", "Together these used 19 vCPU-minutes."]}}